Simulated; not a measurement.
{"formula": "TmBi", "space_group": "Fm-3m", "property": "band gap", "method": {"name": "HSE06, without phonons or spin–orbit coupling", "program": "our DFT code", "known_error": "In our tests HSE06 closed several narrow gaps, of up to 0.3 eV, and an optical one of 0.75 eV. A zero can also be false where the real crystal has a lower symmetry."}, "notes": ["The remaining notes are on the crystal's structure and ground state.", "Tm is calculated as trivalent, with its 4f electrons held in the core, so their moment and levels are left out. Its PAW file is pslibrary's, regenerated with an added f projector that was set by agreement with VASP.", "The ground state's values with spin–orbit coupling are our DFT code's without it, plus the changes that VASP finds in r²SCAN, since our DFT code can't add it with our PAW files that hold 4f electrons in the core."], "structure": {"cell": {"a": 6.195}, "sites": [["Tm", "4a", 0, 0, 0], ["Bi", "4b", 0.5, 0.5, 0.5]], "relaxed_in": "r²SCAN+rVV10", "starting_structure": "a calculated one from the Materials Project"}, "values": {"band_gap_eV": 0.0}, "ground_state": {"method": "r²SCAN+rVV10", "program": "our DFT code", "energy_above_hull_meV_per_atom": 0, "band_gap_eV": 0.0, "band_gap_with_spin_orbit_eV": 0.0, "magnetic_order_without_4f_moments": "none"}, "run_times": {"this_property": ["Our DFT code, HSE06 single point with band energies (2 atoms, 6×6×6 k-mesh, bands at 1 k-point): 10 s on 16 vCPUs (AMD EPYC)."]}}